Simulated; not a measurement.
{"formula": "SnSeS", "space_group": "P6_3mc", "property": "relaxed structure and formation energy", "method": {"name": "r²SCAN+rVV10", "program": "dft", "known_error": "On layered crystals in our tests, it missed measured formation enthalpies by 0.08 eV per atom and volumes by 1.9% on average. Its competing phases and elements may have used any of our builds. Put on one zero, their energies agreed within 0.13 meV per atom in nine of ten, but about one magnetic run in fifty ended in another state."}, "notes": ["A learned potential took the relaxation's first steps, and DFT finished it. No distortion of lower symmetry was looked for, except any that an order of spins or orbitals brings, so the crystal may be unstable against one.", "The values with spin–orbit coupling rest on a further run, with no atom moved. All the others leave it out.", "The hull is built from a list of measured and predicted phases of these elements, in the same method. Most of those were relaxed by a learned potential and then loosely by DFT, which in a few left the potential's cell as it was.", "The formation energy is relative to grey Sn, trigonal Se and orthorhombic S₈.", "With spin–orbit coupling a gap in r²SCAN+rVV10 is usually too narrow, so it needn't be nearer the real one than the gap without."], "caution": "Some of these results are doubtful; see the notes after them.", "structure": {"cell": {"a": 3.743, "c": 12.249}, "sites": [["Sn", "2b", "1/3", "2/3", 0], ["Se", "2b", "1/3", "2/3", 0.3701], ["S", "2a", 0, 0, 0.1184]], "relaxed_in": "r²SCAN+rVV10", "before_relaxation": {"source": "a calculated one from the Open Quantum Materials Database", "space_group": "P6_3mc", "cell": {"a": 3.783, "c": 12.767}, "sites": [["Sn", "2b", "1/3", "2/3", 0], ["Se", "2b", "1/3", "2/3", 0.3734], ["S", "2a", 0, 0, 0.1147]]}}, "values": {"formation_energy_eV_per_atom": -0.468, "energy_above_hull_meV_per_atom": 15, "cohesive_energy_eV_per_atom": 3.55, "band_gap_eV": 1.02, "gap_is_direct": false, "least_direct_gap_eV": 1.34, "density_g_per_cm3": 5.13, "volume_Å3_per_atom": 24.77, "magnetic_order": "none", "formation_energy_with_spin_orbit_eV_per_atom": -0.462, "band_gap_with_spin_orbit_eV": 0.92, "least_direct_gap_with_spin_orbit_eV": 1.31, "dimensions_of_bonding": 2, "is_polar": true, "nearest_neighbours_Å": {"Sn–S": 2.6, "Sn–Se": 2.68}, "neighbours": {"Sn": "3 S at 2.60 Å and 3 Se at 2.68 Å [SnS₃Se₃ octahedron]", "Se": "3 Sn at 2.68 Å", "S": "3 Sn at 2.60 Å"}, "shortest_distances_of_other_pairs_Å": {"Sn–Sn": 3.74}, "lowest_mixture_of_other_formulas": [{"formula": "SnS2", "space_group": "P-3m1", "share_of_atoms": 0.5, "formation_energy_eV_per_atom": -0.521, "structure_is_from": "the Materials Project"}, {"formula": "SnSe2", "space_group": "P-3m1", "share_of_atoms": 0.5, "formation_energy_eV_per_atom": -0.443, "structure_is_from": "the Materials Project"}], "energy_above_that_mixture_meV_per_atom": 15}, "measured": ["Measured on SnSSe (alloy, P-3m1): band gap 1.59 eV (nanostructure, diffuse reflectance)."], "notes_on_the_results": {"notes": ["Through its 3 Se and 3 S, Sn shares edges with 6 Sn.", "The strongest bonds, judged by their lengths, form layers, and the shortest contact between those is Se–S at 3.76 Å.", "Another structure of this formula, one from OQMD in space group Pmn2_1, lies 10 meV per atom below the crystal. That structure has a formation energy of −0.477 eV per atom and 24.8 Å³ per atom, and is listed with 12 atoms in its primitive cell. On its own mesh of k-points, that structure's gap is 1.0 eV in r²SCAN+rVV10 (a full calculation, which looks between those k-points, may find it up to 1 eV narrower, or closed).", "No moments survive from a start with parallel spins.", "The band gap is indirect, from a point near k = (0.1, 0, 0) to M. The least direct gap lies at M. Here k is in the reciprocal axes of the conventional cell.", "At its size, the gap in r²SCAN+rVV10 is typically 20 to 40% too narrow, by our tests, and can be under half the real one."]}, "run_times": {"relaxation_and_ground_state": ["The learned potential PET-MAD, first guess at the structure, which DFT may not use (6 atoms): 13 s on 4 vCPUs (AMD EPYC).", "r²SCAN+rVV10 single point, 2 runs (6 atoms): 6 s (54 k-points) and 11 s (72 k-points, spin-polarised) on 4 vCPUs (AMD EPYC).", "r²SCAN+rVV10 relaxation, 2 runs (6 atoms): 16 s (300 k-points, 6 steps) and 17 s (72 k-points, 7 steps) on 4 vCPUs (AMD EPYC).", "r²SCAN+rVV10 single point with band energies, 3 runs (6 atoms, 72 k-points): from 7 s (bands at 10 k-points) to 14 s (bands at 64 k-points) on 4 vCPUs (AMD EPYC), summing to 29 s.", "r²SCAN+rVV10+SOC single point with band energies (6 atoms, 54 k-points, bands at 9 k-points): 12 s on 4 vCPUs (AMD EPYC).", "r²SCAN+rVV10+SOC single point with band energies (6 atoms, 54 k-points, with a search for the band edges over many further k-points): 7 s on 16 vCPUs (AMD EPYC).", "Together these used 8.8 vCPU-minutes."]}}